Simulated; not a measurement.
{"formula": "C16H28Cl2N4PdS2", "space_group": "P-1", "property": "relaxed structure and formation energy", "method": {"name": "r²SCAN+rVV10", "program": "dft", "known_error": "On molecular and organic crystals with hydrogen in our tests, none with a Hubbard U, it put 14 formation energies 0.1 eV per atom below their measured enthalpies, and made volumes 5% too small, on average. Its competing phases and elements may have used any of our builds. Put on one zero, their energies agreed within 0.13 meV per atom in nine of ten, but about one magnetic run in fifty ended in another state."}, "notes": ["The hull is built from a list of measured and predicted phases of these elements, in the same method. Most of those were relaxed by a learned potential and then loosely by DFT, which in a few left the potential's cell as it was.", "In our tests the cohesive energies of 22 transition metals missed by 0.4 eV per atom on average, and a compound carries its elements' errors in proportion.", "The formation energy leaves out zero-point energy, which matters with so much hydrogen.", "The cohesive energy is relative to free atoms, and not to free molecules.", "An organic compound can lie far above the hull and still keep, since its bonds change only over high barriers.", "The groups are judged by their atoms' distances, and leave out bonds to metals.", "A label such as N1 counts that element's sites, in the structure's order.", "Our list of phases has no other structure of this formula, so none was compared.", "In a crystal of molecules, the gap in r²SCAN+rVV10 was typically 35 to 45% narrower than by G₀W₀ in our tests."], "structure": {"cell": {"a": 7.792, "b": 7.681, "c": 9.7, "alpha": 95.68, "beta": 91.93, "gamma": 115.22}, "sites": [["N", "2i", 0.0893, 0.7857, 0.751], ["N", "2i", 0.2479, 0.7932, 0.9378], ["H", "2i", -0.0511, 0.0462, 0.394], ["H", "2i", 0.0973, 0.2998, 0.4269], ["H", "2i", 0.0383, 0.6782, 0.1505], ["H", "2i", 0.1418, 0.1547, 0.2903], ["H", "2i", 0.1743, 0.5422, 0.1405], ["H", "2i", 0.1953, 0.6279, 0.6094], ["H", "2i", 0.3389, 0.9789, 0.1218], ["H", "2i", 0.3373, 0.3555, 0.6537], ["H", "2i", 0.4008, 0.6368, 0.8542], ["H", "2i", 0.4261, 0.0865, 0.6786], ["H", "2i", 0.4569, 0.8271, 0.0882], ["H", "2i", 0.4749, 0.1569, 0.5121], ["H", "2i", 0.4315, 0.4963, 0.3937], ["H", "2i", 0.4652, 0.5598, 0.2231], ["Pd", "1a", 0, 0, 0], ["C", "2i", 0.0322, 0.1762, 0.3463], ["C", "2i", 0.1182, 0.8499, 0.8882], ["C", "2i", 0.1809, 0.6863, 0.1692], ["C", "2i", 0.2001, 0.6902, 0.7148], ["C", "2i", 0.2999, 0.6943, 0.8333], ["C", "2i", 0.3191, 0.8323, 0.0838], ["C", "2i", 0.4883, 0.3875, 0.6673], ["C", "2i", 0.5152, 0.2063, 0.6232], ["S", "2i", 0.2395, 0.7608, 0.3543], ["Cl", "2i", 0.2733, 0.2834, 0.9919]], "relaxed_in": "r²SCAN+rVV10", "before_relaxation": {"source": "a measured one from the Crystallography Open Database", "space_group": "P-1", "cell": {"a": 7.887, "b": 7.92, "c": 9.831, "alpha": 96.52, "beta": 91.62, "gamma": 114.41}, "sites": [["N", "2i", 0.0903, 0.7871, 0.7552], ["N", "2i", 0.2428, 0.7925, 0.9394], ["H", "2i", 0.0002, 0.0504, 0.3421], ["H", "2i", 0.04, 0.2418, 0.4315], ["H", "2i", 0.0616, 0.671, 0.1481], ["H", "2i", 0.1637, 0.2348, 0.3109], ["H", "2i", 0.195, 0.5691, 0.1389], ["H", "2i", 0.1994, 0.6332, 0.6332], ["H", "2i", 0.3267, 0.954, 0.1217], ["H", "2i", 0.3435, 0.3395, 0.6513], ["H", "2i", 0.3751, 0.6394, 0.8448], ["H", "2i", 0.4269, 0.1064, 0.6872], ["H", "2i", 0.4379, 0.8316, 0.0889], ["H", "2i", 0.4505, 0.1449, 0.534], ["H", "2i", 0.4587, 0.5452, 0.3971], ["H", "2i", 0.4793, 0.5821, 0.2438], ["Pd", "1a", 0, 0, 0], ["C", "2i", 0.0399, 0.1823, 0.3408], ["C", "2i", 0.1195, 0.8517, 0.8898], ["C", "2i", 0.1895, 0.688, 0.1669], ["C", "2i", 0.1954, 0.6903, 0.7204], ["C", "2i", 0.2916, 0.6936, 0.8362], ["C", "2i", 0.3146, 0.8308, 0.0832], ["C", "2i", 0.4738, 0.3663, 0.6626], ["C", "2i", 0.4976, 0.1973, 0.6286], ["S", "2i", 0.2529, 0.7541, 0.348], ["Cl", "2i", 0.2667, 0.2718, 0.9983]]}}, "values": {"formation_energy_eV_per_atom": -0.142, "energy_above_hull_meV_per_atom": 186, "cohesive_energy_eV_per_atom": 4.32, "band_gap_eV": 3.04, "gap_is_direct": true, "least_direct_gap_eV": 3.04, "density_g_per_cm3": 1.65, "volume_Å3_per_atom": 9.83, "magnetic_order": "none", "covalent_groups_of_non_metals_per_formula_unit": {"C8H14N2S": 2}, "dimensions_of_bonding": 0, "is_polar": false, "nearest_neighbours_Å": {"H–C": 1.08, "N–C": 1.35, "C–S": 1.81, "Pd–C": 2.02, "Pd–Cl": 2.32}, "neighbours": {"N1 and N2": "3 C at 1.35 to 1.46 Å", "H1, H2, H3, H4, H5, H6, H7, H8, H9, H10, H11, H12, H13 and H14": "1 C at 1.08 to 1.10 Å", "Pd": "2 C at 2.02 Å (180° apart) and 2 Cl at 2.32 Å [PdC₂Cl₂ square]", "C1": "3 H at 1.09 Å and 1 N at 1.45 Å", "C2": "2 N at 1.35 Å (105° apart) and 1 Pd at 2.02 Å", "C3 and C8": "2 H at 1.09 Å (107 to 109° apart), 1 C at 1.52 Å and 1 S at 1.81 to 1.82 Å (C–C–S 112 to 114°)", "C4 and C5": "1 H at 1.08 Å, 1 C at 1.36 Å and 1 N at 1.38 Å (C–C–N 106 to 107°)", "C6": "2 H at 1.09 Å (109° apart), 1 N at 1.46 Å and 1 C at 1.52 Å (N–C–C 111°)", "C7": "3 H (2 at 1.09 and 1 at 1.10 Å) and 1 C at 1.52 Å", "S": "2 C at 1.81 and 1.82 Å (103° apart)", "Cl": "1 Pd at 2.32 Å"}, "lowest_mixture_of_other_formulas": [{"formula": "CH4", "space_group": "I-43m", "share_of_atoms": 0.283, "formation_energy_eV_per_atom": -0.258, "structure_is_from": "the Materials Project"}, {"formula": "C", "share_of_atoms": 0.245}, {"formula": "NH4Cl", "space_group": "P-43m", "share_of_atoms": 0.226, "formation_energy_eV_per_atom": -0.706, "structure_is_from": "the Materials Project"}, {"formula": "(NH4)2S", "space_group": "Fm-3m", "share_of_atoms": 0.207, "formation_energy_eV_per_atom": -0.377, "structure_is_from": "OQMD"}, {"formula": "PdS", "space_group": "P4_2/m", "share_of_atoms": 0.038, "formation_energy_eV_per_atom": -0.469, "structure_is_from": "the Materials Project"}], "energy_above_that_mixture_meV_per_atom": 186}, "measured": ["Measured at 173 K: a = 7.887 Å, b = 7.920 Å, c = 9.831 Å, α = 96.52°, β = 91.62° and γ = 114.41° (Fliedel et al., Dalton Transactions, 2009; COD 7000876). The relaxed volume is 5.9% smaller. In the measured cell, the relaxed fractional coordinates put every atom but H within 0.16 Å of its measured place, and every H within 0.66 Å. A measured place of H is often rough, above all where it was found with X-rays, which hardly see H and put it too near the atom that it is bonded to."], "notes_on_the_results": {"notes": ["DFT reaches this structure both by itself and after a learned potential has taken the relaxation's first steps. No distortion of lower symmetry was looked for, except any that an order of spins or orbitals brings, so the crystal may be unstable against one.", "Its volume ends 6% smaller than in the measured structure from which it began. The calculation leaves out thermal and zero-point expansion.", "The strongest bonds, judged by their lengths, form separate PdC₁₆N₄H₂₈S₂Cl₂ groups, and the shortest contact between those is H–H at 2.26 Å. Between atoms other than H it is N–C at 3.41 Å.", "The formation energy is relative to N₂ molecules, H₂ molecules, fcc Pd (ferromagnetic in r²SCAN+rVV10, unlike the real metal; the moments lower that metal by about 10 meV per Pd atom), graphite, orthorhombic S₈ and Cl₂ molecules.", "No moments survive from a start with parallel spins.", "The band gap is direct, at the zone-boundary point k = (0.5, −0.5, 0). The valence bands are as high at the zone-boundary point k = (0.5, −0.5, 0.5), to within 0.01 eV. Here k is in the reciprocal axes of the conventional cell."]}, "run_times": {"relaxation_and_ground_state": ["The learned potential PET-MAD, first guess at the structure, which DFT may not use (53 atoms): 77 s on 4 vCPUs (AMD EPYC).", "r²SCAN+rVV10 single point, 2 runs (53 atoms, 18 k-points, spin-polarised): 12 to 13 s each on 16 vCPUs (AMD EPYC).", "r²SCAN+rVV10 relaxation, 4 runs (53 atoms): from 10 s (18 k-points, 2 steps) to 34 s (18 k-points, 17 steps) on 16 vCPUs (AMD EPYC), summing to 98 s.", "r²SCAN+rVV10 single point with band energies, 2 runs (53 atoms, 18 k-points): 15 s (bands at 45 k-points) and 21 s (bands at 108 k-points) on 16 vCPUs (AMD EPYC).", "Together these used 48 vCPU-minutes."]}}